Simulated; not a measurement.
{"material": "amorphous Nb₅₈La₄₂ oxide", "nominal_atomic_percent": {"La": 13.64, "Nb": 18.83, "O": 67.53}, "how_its_cells_were_made": "The learned potential PET-MAD-S 1.6 cooled 6 melts of about 98 atoms (starting temperature 3700 to 4300 K) at 81 to 94 K/ps, with its pressure corrected to DFT's, to 45% of their starting temperature, and then to 300 K in a few ps. VASP, in r²SCAN+rVV10 without spin, then relaxed each glass's atoms and volume at 0 K. Springs kept the hot anions from pairing. So fast a quench leaves more disorder than a real glass has, and the composition may really crystallise or unmix.", "cell": "Number 6 of 6. One cell's values scatter about the glass's.", "atoms_in_the_cell": {"La": 14, "Nb": 18, "O": 66}, "structure": {"method": "A learned potential's quench, last relaxed in r²SCAN+rVV10 by our DFT code.", "cubic_cell_side_angstrom": 11.338, "positions_angstrom": {"La": [[6.95, 3.59, 7.07], [8.89, 0.73, 9.03], [4.51, 6.8, 6.82], [6.07, 1.06, 3.94], [2.48, 2.08, 5.33], [9.65, 1.38, 5.17], [0.77, 9.62, 10.51], [6.44, 8.09, 2.61], [3.07, 4.92, 10.48], [8.72, 6.69, 5.84], [3.9, 2.04, 1.09], [0.7, 4.13, 2.17], [10.13, 5.62, 10.52], [11.06, 8.37, 2.48]], "Nb": [[5.54, 0.57, 7.47], [0.59, 2.32, 10.69], [8.9, 5.49, 2.65], [5.41, 4.83, 3.98], [3.38, 9.11, 1.25], [2.18, 5.96, 4.68], [8.54, 2.11, 1.37], [1.32, 0.35, 2.51], [1.02, 6.89, 8.05], [4.97, 9.57, 9.89], [10.47, 9.39, 7.3], [6.61, 11.0, 0.74], [1.71, 9.64, 5.35], [8.64, 8.9, 10.68], [6.46, 6.23, 9.25], [6.31, 5.04, 0.65], [7.21, 9.78, 5.89], [10.56, 3.6, 7.59]], "O": [[6.47, 1.5, 1.5], [8.13, 10.68, 4.64], [7.49, 4.9, 10.15], [10.2, 11.2, 7.07], [7.93, 9.4, 1.09], [9.79, 9.73, 9.3], [7.06, 10.05, 10.15], [5.03, 5.16, 8.66], [7.28, 10.94, 7.5], [10.46, 2.95, 9.42], [2.86, 4.17, 1.23], [0.46, 1.23, 3.9], [9.11, 2.3, 7.36], [2.3, 11.17, 6.1], [3.23, 9.16, 10.39], [2.58, 8.03, 5.74], [9.24, 4.75, 6.93], [7.25, 5.34, 4.07], [0.41, 7.2, 9.79], [9.84, 4.19, 3.56], [8.33, 0.65, 0.08], [0.88, 6.61, 3.56], [0.29, 2.78, 6.34], [10.4, 5.82, 1.51], [5.53, 10.74, 5.76], [6.51, 1.78, 8.53], [6.07, 10.5, 2.49], [0.2, 5.11, 8.4], [5.38, 5.7, 2.18], [5.21, 3.71, 0.0], [2.81, 6.83, 8.54], [6.98, 6.22, 7.41], [10.78, 7.35, 6.91], [0.09, 10.6, 1.6], [1.85, 5.66, 6.46], [4.44, 10.83, 8.53], [7.73, 6.43, 1.27], [5.1, 0.09, 11.05], [0.67, 4.36, 11.08], [5.43, 6.39, 10.95], [10.22, 8.37, 0.23], [7.42, 2.22, 5.31], [4.71, 1.84, 6.38], [1.75, 8.2, 1.04], [5.29, 9.01, 0.47], [0.91, 9.09, 8.0], [7.8, 3.93, 1.57], [8.79, 1.34, 2.95], [2.14, 4.18, 4.14], [9.13, 7.19, 3.52], [8.2, 7.35, 9.83], [2.33, 2.55, 10.1], [4.05, 6.26, 4.37], [10.2, 2.68, 0.74], [8.65, 8.81, 6.87], [5.04, 3.16, 3.34], [6.59, 8.13, 5.19], [3.07, 1.15, 3.28], [4.11, 8.46, 2.77], [1.74, 9.88, 3.51], [5.19, 4.63, 5.85], [5.52, 8.1, 8.8], [0.1, 0.59, 10.16], [11.16, 9.47, 5.38], [1.3, 1.83, 1.2], [2.8, 10.89, 1.2]]}}, "density": {"method": "The volume that VASP's r²SCAN+rVV10 gave after the learned potential's quench.", "known_error": "It was 4% from the measured density (root mean square) in 45 oxide glasses and dense films.", "g_per_cm3": 5.32}, "thermal_conductivity": {"method": "Calculated by the harmonic theory of Allen and Feldman, in r²SCAN+rVV10 without spin, by our plane-wave PAW DFT code. That relaxed the cell's atoms again at its volume, to 0.003 eV/Å, and found its force constants by perturbation theory, at 500 eV and Γ. They were interpolated to 4×4×4 wavevectors, with the long-ranged forces of the Born charges. A mode's diffusivity sums its couplings to the others by the heat flux, and we gave that sum's delta function a Gaussian's standard deviation of 1 meV, which is four spacings of the lower half of the modes. The modes have Bose–Einstein statistics, and the structure is frozen at every temperature. Anharmonicity, the long free paths of sound waves, any electrons' heat and a film's interfaces are left out.", "known_error": "It usually reads low, and it failed its check on films. For about 55 bulk oxide glasses at room temperature, it gave a median 0.8 of the measured value, and 0.65 to 1.1 for eight in ten. About a quarter of those were measured as diffusivities, which we multiplied by our own heat capacities. For 19 oxide and nitride films the median was 0.8 too, but that range was 0.5 to 1.6, and it predicted the changes between one laboratory's films no better than assuming none. In–Zn and In–Ga–Zn oxides read 0.45 to 0.75, and no oxide of Hf or Zr could be checked. Other temperatures are nearly unchecked, and the cold values can be much lower still, as Si₃N₄'s was at 100 K.", "at_300_k_w_per_m_k": 0.65, "along_x_y_and_z_at_300_k_w_per_m_k": [0.62, 0.663, 0.668], "by_temperature_w_per_m_k": {"100 K": 0.36, "150 K": 0.474, "200 K": 0.553, "250 K": 0.61, "300 K": 0.65, "400 K": 0.702, "500 K": 0.731, "600 K": 0.749}}, "dielectric_response": {"method": "Perturbation theory in r²SCAN+rVV10 by our DFT code, on a shifted 2×2×2 mesh, with the ions' part from the harmonic modes at Γ. One soft mode can dominate that part in a cell.", "known_error": "These weren't themselves checked against measurements. In 356 oxide cells both constants were a median 2% above those of a method in VASP, whose static constant erred by about 25% against measured oxides. That one was 1.6 to 1.8 times too high for five of nine films with much La or Zr, and only 0.4 to 0.6 of the four highest measured constants, those of Nb₂O₅, SrTa₂O₆, LaLuO₃ and a bismuth borate.", "electronic_dielectric_constant": 4.29, "static_dielectric_constant": 23.7, "mean_born_charges_e": {"La": 4.37, "Nb": 5.46, "O": -2.42}}, "run_times": ["r²SCAN+rVV10 relaxation, perturbation theory with a field and Allen–Feldman sums in our DFT code (98 atoms): 651 s on 16 vCPUs (AMD EPYC)."]}